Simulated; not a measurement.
{"formula": "Li3AlF6", "space_group": "Pna2_1", "property": "point defect", "of": {"defect": "Li on Al's site"}, "method": {"name": "r²SCAN supercell at one k-point, searched from several starting structures in PBEsol, corrected for its size, and set against HSE06's band edges", "program": "VASP 6.6.1, with our DFT code for the band edges and the permittivity, and pydefect 0.10.1 for the correction"}, "notes": ["Charges from +2 to −2 were calculated, in a supercell of 80 atoms whose images lie 9.5 Å apart. There, at one mean-value k-point, away from Γ, VASP relaxed 22 defect structures with PBEsol, and then, with r²SCAN, the best at each charge that the defect held. A relaxation stops, often at its first step in the second functional, once it is predicted to gain under 4 meV more in the first or 8 meV in the second, and that gain is counted. One that runs out of steps may have up to 50 meV left. The size correction (after Kumagai and Oba) uses a static permittivity of 6.8 to 7.7 by axis.", "Each charge's spin was chosen at a k-point that splits degenerate levels, and in PBEsol unless another came close there, so a higher one may be the true one. Only the nearest neighbours are listed, so longer bonds may be left out.", "The remaining notes are on the crystal's structure and ground state.", "The gap of a halide in r²SCAN is typically 25 to 35% too narrow, by our tests."], "caution": "Some of these results are doubtful; see the notes after them.", "values": {"stable_charges": null, "transition_levels": null, "formation_energy_with_fermi_level_at_valence_band_top_eV": null, "formation_energy_with_fermi_level_in_mid_gap_eV": null}, "structure": {"cell": {"a": 9.433, "b": 8.188, "c": 4.853}, "sites": [["Li", "4a", 0.1041, 0.0474, 0], ["Li", "4a", 0.1253, 0.6452, 0.4892], ["Li", "4a", 0.1464, 0.4517, 0.994], ["Al", "4a", 0.1285, 0.2597, 0.496], ["F", "4a", 0.0127, 0.4101, 0.6645], ["F", "4a", 0.0241, 0.257, 0.1847], ["F", "4a", 0.0279, 0.0971, 0.6445], ["F", "4a", 0.2255, 0.4334, 0.356], ["F", "4a", 0.237, 0.2659, 0.8009], ["F", "4a", 0.2458, 0.1173, 0.3221]], "relaxed_in": "r²SCAN", "starting_structure": "a calculated one from the Materials Project"}, "ground_state": {"method": "r²SCAN", "program": "our DFT code", "energy_above_hull_meV_per_atom": 0, "magnetic_order": "none"}, "notes_on_the_results": {"notes": ["The band edges are HSE06's, by our DFT code, 10.7 eV apart. Aligned by the mean electrostatic potential, HSE06's valence-band top lies 1.13 eV below r²SCAN's, and its conduction-band bottom 0.28 eV above r²SCAN's, whose gap is 9.29 eV with the supercell's settings. Unless it is said below, a deep level stays put while those edges move, so its depth changes by that edge's shift.", "The defect's levels aren't settled, since at a charge of 0 a run didn't finish or didn't settle.", "The study goes on without counting those runs of the defect, so none of the numbers below is settled. As the Fermi level rises through the gap, the defect's charge goes from 0 to −1, then −2. (0/−1) isn't settled: it comes out 0.07 eV above the valence-band top and 10.62 eV below the conduction-band bottom, but would move towards the trapped hole's level by as much as that one is too deep. The crossing (0/−2) doesn't depend on that, and lies 2.29 eV above the valence-band top. (−1/−2) lies 4.51 eV above the valence-band top and 6.19 eV below the conduction-band bottom: its hole traps itself on a single F (one with 4 Li neighbours). That comes from the closed shell's own orbital, counted from the band edge, which avoids the self-interaction that spreads such a carrier. This level moves with that edge, so HSE06's shift is no part of its depth.", "At a charge of −2, it has 6 F at 1.91 to 2.08 Å, where Al had 6 F at 1.79 to 1.84 Å, and one Li atom has moved 1.0 Å towards the defect's site. At a charge of 0, with two unpaired electrons and 83% of the atoms' spin on six F, it has 6 F at 1.88 to 2.01 Å, where Al had 6 F at 1.79 to 1.84 Å. At a charge of −1 the defect has the trapped hole. 92% of its orbital is on one F. The F's 4 bonds to Li, of 1.76 to 2.05 Å, lengthen by between 0.26 and 0.64 Å. The F moves 0.44 Å relative to those neighbours.", "Formation energy, not settled: −1.85 eV with the Fermi level in mid-gap (4.27 eV at the valence-band top and −12.54 eV at the conduction-band bottom), under the conditions of growth that favour the defect most, with chemical potentials, counted from the elements at 0 K, of −5.25 eV for Li and −12.44 eV for Al, in equilibrium with F₂ gas at 1000 K and 1 bar and solid LiF from the Materials Project. Under the conditions that favour it least, it costs 8.45 eV more. Where the energy is below zero, the defect would form until it had moved the Fermi level.", "At a charge of −1 the defect can capture an electron from the conduction-band bottom, which frees 6.19 eV. Its luminescence isn't settled, since its levels aren't, so these numbers are only for information. The atoms then move, by 3.0 amu^½ Å in mass-weighted distance, and give 2.11 eV to phonons, so the emission peaks at 4.07 eV. Of that relaxation, 0.72 eV is the correction for the cell's size, mostly for the ions' polarisation beyond it. The motion and its forces are only those within the cell. By the forces that set off that motion, the phonons' mean energy is 57 meV, and so the Huang–Rhys factor is 37. That makes the band 0.82 eV wide at half its height in the cold, and 0.91 eV at 300 K. The two states' parabolas cross 2.0 eV up, which is the classical barrier to capture without light. Any error in HSE06's gap passes into these energies.", "At a charge of 0 at least one starting structure didn't settle, or rearranged the whole cell, and is left out. At a charge of +1, r²SCAN's own state would be stable. It is left out, since this method can't put a further hole's energy on the same footing as the trapped first one's, so the defect may well turn positive.", "These further numbers aren't settled. A state at a charge of +1 isn't counted, since this method can't put a further, loosely held hole on the same footing as the trapped first one. If it is counted, then by r²SCAN's own states, at +2, +1, 0, −1 and −2, without the trapped one, (+1/0) lies 1.39 eV above the valence-band top.", "Another form of this crystal is 2 meV per atom lower, so this one may be unstable to a distortion that this supercell can't hold."], "on_the_method": {"known_error": "This sort of defect wasn't checked systematically, but donors' levels deeper than 0.1 eV were 0.4 eV from measured ones on average, and anion vacancies' 0.6 eV; formation energies were 0.5 eV off for Schottky and Frenkel pairs, nearly all in halides, and a like calculation of neutral oxygen vacancies was 0.8 eV off."}}, "run_times": {"this_property": ["Our DFT code, r²SCAN single point (40 atoms, 45 k-points): 24 s on 4 vCPUs (Intel Xeon).", "Our DFT code, HSE06 single point (40 atoms, 16 k-points): 1.8 min on 16 vCPUs (AMD EPYC).", "Our DFT code, r²SCAN single point with band energies (40 atoms, 54 k-points, bands at 4 k-points): 10 s on 16 vCPUs (AMD EPYC).", "Our DFT code, r²SCAN DFPT Γ-point phonons, permittivity and Born charges with their ground state (40 atoms, 45 k-points, further k-points of its own for the field's response): 2.6 min on 16 vCPUs (AMD EPYC).", "pydefect, finite-size charge corrections, 30 runs: 2 to 4 s each on 4 vCPUs, summing to 73 s.", "Its runs, timed or not, include those on the perfect crystal, and any on an element, but not those behind its hull of competing phases."]}}